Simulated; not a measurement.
{"formula": "La5Ni", "space_group": "Cmcm", "property": "plasma frequency and Fermi velocity", "method": {"name": "r²SCAN", "program": "The DFT code and BoltzTraP2 26.3.1", "known_error": "In our tests on 28 metals, its plasma frequencies missed the measured ones by 13% in the median and were mostly too high, most of all in the magnets Fe and FeSn, at 1.7 and 2.6 times the measured."}, "notes": ["BoltzTraP2 interpolated the bands from 1746 irreducible k-points. The sums over the Fermi surface are at 300 K, without spin–orbit coupling. The plasma frequency is Drude's, unscreened. All electrons are taken to have one mean free path λ, which isn't calculated. Correlations that make electrons heavier are left out.", "These are the figures of the magnetic order that is given, and can change much with that order."], "caution": "The crystal's structure or ground state is in some doubt; see the notes after the results.", "values": {"plasma_frequency_eV": 1.58, "rms_fermi_velocity_1e5_m_per_s": 1.87, "resistivity_times_mean_free_path_1e-16_ohm_m2": 39.5, "lowest_plasma_frequency_eV": 1.23, "highest_plasma_frequency_eV": 1.84, "resistivity_times_mean_free_path_along_best_axis_1e-16_ohm_m2": 30.3, "resistivity_times_mean_free_path_along_worst_axis_1e-16_ohm_m2": 59.5}, "structure": {"cell": {"a": 3.767, "b": 19.415, "c": 10.744}, "sites": [["La", "4a", 0, 0, 0], ["La", "4c", 0, 0.3584, 0.25], ["La", "4c", 0, 0.5618, 0.25], ["La", "8f", 0, 0.1872, 0.0667], ["Ni", "4c", 0, 0.7411, 0.25]], "relaxed_in": "r²SCAN", "starting_structure": "a calculated one from the Alexandria database"}, "ground_state": {"method": "r²SCAN", "program": "dft", "energy_above_hull_meV_per_atom": 69, "magnetic_order": "antiferromagnetic"}, "notes_on_the_results": {"notes": ["The plasma frequency is 1.84 eV along a, 1.62 along c and 1.23 along b, with a root mean square of 1.58. On their own k-mesh, these sums have 0.90 states per eV and atom at the Fermi level.", "The resistivity times λ is 30.3 × 10⁻¹⁶ Ω m² along a, 38.2 along c and 59.5 along b, with a harmonic mean of 39.5.", "The remaining notes are on the crystal's structure and ground state.", "Only some starts reach its moments, and DFT often gives such a metal moments that the real one lacks, so this one's may not be real."]}, "run_times": {"this_property": ["r²SCAN single point with band energies, 12 runs (12 atoms, 240 k-points, spin-polarised): from 99 s (bands at 353 k-points) to 8.9 min (bands at 320 k-points) on 16 vCPUs, summing to 43 min.", "BoltzTraP2, band interpolation and Boltzmann transport, 5 runs (12 atoms, 22 bands): from 3 s (54 irreducible k-points) to 19 s (1,746 irreducible k-points) on 4 vCPUs (AMD EPYC), summing to 35 s.", "Together these used 12 vCPU-hours."]}}